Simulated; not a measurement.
{"material": "amorphous SiO₂/largely crystalline HfO₂ with an oxide layer of 50% Ra and 50% Th", "family": "dipole layers between amorphous silica and largely crystalline hafnia", "design": {"dopant": "Ra", "codopant": "Th", "share": 50}, "added_cations_1e14_per_cm2": {"Ra": 3.63, "Th": 3.63}, "method": "Learned potentials made this structure. NEP89 quenched the two films, and PET-MAD relaxed them, and then, with every mass set to 25 u, melted the middle of the stack at 5000 K, held it at 3200 K for 4.5 ps, cooled it to 1400 K in 9 ps and then to 100 K, and relaxed it. r²SCAN at 500 eV (PAW, Γ point, dipole correction) then relaxed it for up to 12 steps, towards 0.12 eV/Å. Atoms tagged 0 stayed where the potentials put them, and those tagged 2 moved as one body. The undoped stacks' and crystalline oxides' values were calculated beforehand in the DFT code, with the same PAW files. A threshold shift is the vacuum step of a blank, which is the same stack with a layer of HfO₂, less this stack's.", "check_against_measurements": "This method missed its check: for six elements, differences between mean shifts were 0.32 V off, where 0.25 was allowed and predicting no change gives 0.44. That supports a large change's direction, and not its size. The other quantities are unchecked. No measured shift was compared for Ra. No measured shift was compared for Th.", "limits": "There is no silicon channel, gate metal or fixed charge, and the layer was put at the interface by hand. The potentials have no explicit long-range electrostatics. PET-MAD's energies favour large dipoles more than r²SCAN's do, so it probably exaggerates differences between layers. The slab's free faces can set its gap. The melt's height is fixed by an assumed volume for each oxide, which the added thickness mostly repeats.", "note": "This is one small glass. Its step scatters from glass to glass by 0.6 to 1.2 V, depending on the layer, so only the mean of many is a prediction. A state's shares are as the DFT code divides it among the atoms, and another division would give other shares.", "zero_of_the_shifts": "The blank only adds HfO₂ to HfO₂, which should shift nothing, yet its vacuum step lies 0.26 ± 0.05 V from that of the stack with no layer, for an unknown cause. So the zero of these shifts is unsure by about that much, and those from the blank were mostly more negative than the measured ones.", "threshold_shift_of_all_cells_V": {"mean": -0.759, "standard_error": 0.076, "cells": 128, "mean_from_the_stack_with_no_layer": -0.494}, "r2SCAN": {"vacuum_step_hafnia_less_silica_eV": -0.229, "slab_gap_eV": 4.082, "highest_filled_state_shares": {"O": 0.95, "Si": 0.0, "Hf": 0.05, "Th": 0.0, "Ra": 0.0}, "lowest_empty_state_shares": {"O": 0.53, "Si": 0.03, "Hf": 0.3, "Th": 0.06, "Ra": 0.08}, "threshold_shift_V": -1.446, "largest_force_left_eV_per_angstrom": 0.108, "dopants": {"Ra": {"effective_coordination_number": 6.84, "oxygen_bond_angstrom": 2.841, "share_of_its_oxygens_on_Si": 0.45, "share_of_its_oxygens_on_Hf": 0.76}, "Th": {"effective_coordination_number": 5.99, "oxygen_bond_angstrom": 2.338, "share_of_its_oxygens_on_Si": 0.64, "share_of_its_oxygens_on_Hf": 0.5}}, "Si_O_Si_bridges": 38, "oxygens_on_one_Si": 20, "O_O_bonds": 0}, "structure_from_the_learned_potentials": {"cell_angstrom": [10.5, 10.5, 30.0], "elements": "O O O Si O O O Si Si Si O O O O Si O O O O O O O O O O Si Si O O O Si Si O Si O O Si O O O Si Si Si O Si O O Si O O O O O O O O Si O Si O O Si Si O Si O Si Si O Si O O O Hf O O Hf O O Hf O O O Hf O O Hf Hf Hf O O Hf Hf O O O Hf Hf O O O O O O O Hf O Hf Hf Hf O O O O O O O Hf O O Hf O O Hf O Hf O O O Hf Hf O Hf O O O O O O O O Hf Hf O O Th O O Th O Ra Ra O O Th Ra O Th O O O O O Ra", "tags": "10011101101011011000001010011010111000100000101001110010001011000011011122122111111212222111221121222212211112121222111122112111111121211222212111111111111111111111", "positions_angstrom": [[9.365, 1.45, 16.311], [8.244, 7.063, 5.177], [1.873, 1.411, 6.996], [9.775, 2.059, 17.72], [3.944, 3.416, 16.339], [2.404, 6.136, 10.075], [1.326, 9.439, 7.265], [7.876, 5.214, 11.379], [9.892, 2.655, 9.629], [7.905, 9.722, 8.472], [10.358, 7.914, 16.132], [9.821, 8.393, 6.455], [9.376, 5.153, 12.042], [1.414, 4.328, 19.554], [4.308, 3.884, 6.385], [2.597, 0.228, 12.156], [6.329, 1.165, 11.499], [9.495, 9.501, 8.802], [7.973, 9.884, 5.261], [5.726, 4.216, 5.662], [7.394, 2.097, 5.529], [3.8, 10.243, 7.49], [3.35, 8.242, 14.266], [7.485, 3.846, 7.578], [7.603, 5.633, 9.774], [7.238, 3.66, 5.966], [0.405, 1.994, 6.745], [0.654, 2.467, 10.585], [7.018, 6.142, 12.405], [1.698, 5.361, 7.732], [6.223, 10.047, 11.204], [2.68, 9.256, 8.113], [3.806, 3.886, 10.528], [3.016, 9.524, 11.185], [9.622, 4.795, 15.044], [7.784, 0.582, 7.591], [1.443, 4.853, 6.201], [3.001, 4.612, 5.691], [6.084, 2.879, 9.575], [8.394, 4.509, 5.187], [8.338, 4.94, 8.436], [3.43, 1.327, 7.386], [1.965, 6.646, 8.671], [0.536, 7.417, 8.728], [9.896, 8.37, 14.624], [4.382, 4.26, 7.989], [8.538, 1.899, 10.211], [0.031, 8.687, 7.858], [7.431, 8.528, 7.434], [2.445, 9.66, 9.682], [2.468, 8.155, 11.885], [4.669, 9.447, 11.117], [0.649, 3.451, 6.108], [0.347, 5.81, 5.398], [6.988, 9.74, 9.805], [4.195, 2.248, 6.298], [9.213, 5.822, 5.713], [9.158, 5.789, 7.34], [7.096, 2.397, 10.739], [9.852, 1.128, 5.865], [6.719, 9.318, 12.539], [4.734, 3.667, 14.9], [8.248, 0.815, 6.038], [3.086, 7.684, 8.052], [8.273, 8.459, 6.018], [10.147, 2.132, 8.141], [3.2, 5.323, 11.167], [4.578, 3.264, 9.226], [3.798, 1.894, 8.858], [1.994, 7.904, 13.439], [9.48, 4.193, 9.35], [4.916, 5.287, 14.545], [9.314, 1.038, 22.547], [5.391, 9.875, 23.248], [9.282, 5.711, 19.804], [4.117, 2.732, 24.446], [5.59, 6.195, 22.936], [0.566, 9.691, 20.617], [9.684, 7.81, 22.097], [3.034, 5.364, 20.553], [2.083, 4.71, 12.145], [3.059, 1.861, 19.169], [3.951, 2.769, 13.765], [3.01, 7.758, 24.192], [3.301, 7.192, 19.578], [1.222, 4.408, 22.753], [5.484, 2.662, 22.905], [7.944, 0.995, 24.084], [0.553, 6.404, 22.735], [8.388, 9.6, 20.864], [0.945, 2.038, 17.767], [7.571, 0.84, 20.461], [2.77, 4.411, 24.055], [3.571, 9.713, 24.641], [9.306, 4.014, 22.237], [7.324, 6.967, 21.868], [0.152, 2.606, 23.012], [1.311, 0.787, 19.491], [6.19, 8.143, 23.737], [7.039, 5.983, 24.433], [3.976, 4.315, 22.41], [6.505, 4.381, 22.528], [6.353, 3.303, 15.077], [8.904, 9.516, 24.046], [1.316, 8.353, 23.283], [1.617, 8.269, 19.502], [5.056, 6.079, 20.848], [2.534, 3.525, 17.92], [9.904, 3.823, 20.271], [8.165, 7.617, 23.607], [6.217, 7.553, 15.22], [9.313, 2.665, 24.565], [9.4, 9.864, 15.062], [1.639, 2.741, 24.618], [1.741, 6.166, 24.496], [1.294, 0.749, 23.077], [3.85, 4.713, 18.839], [8.552, 7.629, 20.355], [8.24, 2.671, 20.283], [6.146, 0.694, 19.096], [10.402, 9.845, 22.484], [4.044, 7.785, 22.534], [1.425, 4.62, 16.706], [4.488, 0.813, 20.21], [6.328, 0.052, 24.823], [6.727, 7.895, 17.204], [0.547, 2.175, 20.858], [2.961, 9.884, 19.848], [9.449, 0.814, 18.78], [5.065, 7.962, 20.028], [0.288, 4.865, 13.407], [0.817, 2.912, 13.528], [8.076, 4.309, 23.931], [5.389, 2.463, 20.853], [6.607, 0.934, 22.519], [1.396, 6.656, 20.934], [6.867, 7.366, 19.249], [6.838, 2.748, 24.414], [9.469, 6.041, 23.943], [3.994, 0.936, 22.57], [4.195, 6.023, 24.454], [9.618, 9.603, 17.264], [2.87, 1.131, 24.216], [9.375, 3.559, 18.154], [7.6, 9.611, 17.041], [5.307, 7.549, 13.118], [1.438, 6.461, 13.889], [9.434, 8.115, 18.574], [7.503, 5.443, 14.738], [5.466, 9.634, 21.101], [7.135, 0.732, 14.855], [1.32, 0.931, 15.124], [4.398, 6.145, 11.742], [0.732, 8.882, 13.754], [2.391, 2.431, 12.0], [3.36, 6.623, 16.469], [7.713, 6.066, 16.903], [10.139, 5.834, 17.401], [1.327, 7.011, 18.04], [1.066, 9.841, 17.965], [8.912, 7.286, 14.035], [4.962, 8.276, 17.939], [7.297, 3.685, 11.692], [6.456, 4.335, 19.202]]}, "structure_after_r2SCAN": {"cell_angstrom": [10.5, 10.5, 30.0], "elements": "O O O Si O O O Si Si Si O O O O Si O O O O O O O O O O Si Si O O O Si Si O Si O O Si O O O Si Si Si O Si O O Si O O O O O O O O Si O Si O O Si Si O Si O Si Si O Si O O O Hf O O Hf O O Hf O O O Hf O O Hf Hf Hf O O Hf Hf O O O Hf Hf O O O O O O O Hf O Hf Hf Hf O O O O O O O Hf O O Hf O O Hf O Hf O O O Hf Hf O Hf O O O O O O O O Hf Hf O O Th O O Th O Ra Ra O O Th Ra O Th O O O O O Ra", "tags": "10011101101011011000001010011010111000100000101001110010001011000011011122122111111212222111221121222212211112121222111122112111111121211222212111111111111111111111", "positions_angstrom": [[9.502, 1.541, 16.285], [8.244, 7.063, 5.177], [1.873, 1.411, 6.996], [9.89, 2.19, 17.682], [3.932, 3.444, 16.2], [2.384, 6.097, 10.063], [1.326, 9.439, 7.265], [7.91, 5.227, 11.384], [9.919, 2.676, 9.628], [7.905, 9.722, 8.472], [10.405, 8.078, 16.04], [9.821, 8.393, 6.455], [9.41, 5.131, 12.049], [1.58, 4.442, 19.52], [4.308, 3.884, 6.385], [2.628, 0.267, 12.12], [6.381, 1.17, 11.489], [9.495, 9.501, 8.802], [7.973, 9.884, 5.261], [5.726, 4.216, 5.662], [7.394, 2.097, 5.529], [3.8, 10.243, 7.49], [3.364, 8.405, 14.264], [7.485, 3.846, 7.578], [7.623, 5.64, 9.77], [7.238, 3.66, 5.966], [0.405, 1.994, 6.745], [0.693, 2.509, 10.563], [7.058, 6.155, 12.403], [1.698, 5.361, 7.732], [6.215, 10.057, 11.189], [2.68, 9.256, 8.113], [3.869, 3.913, 10.522], [3.036, 9.564, 11.152], [9.71, 4.909, 15.026], [7.784, 0.582, 7.591], [1.443, 4.853, 6.201], [3.001, 4.612, 5.691], [6.1, 2.842, 9.535], [8.394, 4.509, 5.187], [8.338, 4.94, 8.436], [3.43, 1.327, 7.386], [1.965, 6.646, 8.671], [0.536, 7.417, 8.728], [9.936, 8.501, 14.526], [4.382, 4.26, 7.989], [8.57, 1.912, 10.206], [0.031, 8.687, 7.858], [7.431, 8.528, 7.434], [2.403, 9.671, 9.665], [2.547, 8.176, 11.858], [4.667, 9.551, 10.973], [0.649, 3.451, 6.108], [0.347, 5.81, 5.398], [7.019, 9.737, 9.811], [4.195, 2.248, 6.298], [9.213, 5.822, 5.713], [9.158, 5.789, 7.34], [7.121, 2.402, 10.713], [9.852, 1.128, 5.865], [6.644, 9.322, 12.539], [4.747, 3.756, 14.797], [8.248, 0.815, 6.038], [3.086, 7.684, 8.052], [8.273, 8.459, 6.018], [10.147, 2.132, 8.141], [3.281, 5.372, 11.146], [4.595, 3.259, 9.224], [3.798, 1.894, 8.858], [2.039, 7.991, 13.418], [9.499, 4.206, 9.326], [4.83, 5.374, 14.427], [9.443, 1.15, 22.484], [5.519, 9.986, 23.185], [9.508, 5.902, 19.769], [4.245, 2.844, 24.382], [5.718, 6.307, 22.872], [0.726, 9.8, 20.569], [9.823, 7.913, 22.019], [3.221, 5.436, 20.467], [2.206, 4.778, 12.179], [3.206, 1.927, 19.054], [4.039, 2.795, 13.66], [3.139, 7.869, 24.129], [3.465, 7.239, 19.383], [1.351, 4.52, 22.689], [5.612, 2.774, 22.842], [8.072, 1.107, 24.02], [0.681, 6.516, 22.672], [8.57, 9.71, 20.816], [1.052, 2.178, 17.739], [7.826, 0.992, 20.374], [2.898, 4.523, 23.992], [3.7, 9.824, 24.577], [9.458, 4.15, 22.184], [7.458, 7.095, 21.804], [0.28, 2.718, 22.949], [1.462, 0.883, 19.406], [6.318, 8.255, 23.674], [7.167, 6.094, 24.37], [4.105, 4.427, 22.346], [6.633, 4.492, 22.465], [6.372, 3.459, 14.993], [9.033, 9.628, 23.982], [1.444, 8.464, 23.219], [1.826, 8.371, 19.54], [5.156, 6.193, 20.815], [2.66, 3.632, 17.844], [10.086, 3.969, 20.226], [8.294, 7.728, 23.544], [6.28, 7.546, 15.266], [9.441, 2.777, 24.502], [9.487, 10.017, 14.917], [1.768, 2.853, 24.554], [1.869, 6.278, 24.433], [1.423, 0.861, 23.014], [4.022, 4.758, 18.752], [8.644, 7.75, 20.269], [8.392, 2.853, 20.276], [6.361, 0.86, 19.072], [10.53, 9.957, 22.421], [4.172, 7.897, 22.471], [1.559, 4.834, 16.712], [4.679, 0.944, 20.125], [6.456, 0.164, 24.76], [6.974, 8.033, 17.229], [0.676, 2.288, 20.786], [3.137, 9.973, 19.748], [9.484, 0.971, 18.746], [5.171, 8.075, 19.96], [0.376, 4.928, 13.408], [0.902, 2.995, 13.544], [8.205, 4.42, 23.867], [5.468, 2.607, 20.8], [6.736, 1.045, 22.456], [1.664, 6.787, 20.94], [6.926, 7.368, 19.259], [6.966, 2.859, 24.35], [9.597, 6.153, 23.88], [4.122, 1.047, 22.506], [4.324, 6.135, 24.391], [9.62, 9.809, 17.096], [2.998, 1.243, 24.153], [9.509, 3.695, 18.122], [7.61, 9.819, 16.776], [5.306, 7.517, 13.192], [1.512, 6.545, 13.876], [9.064, 8.259, 18.279], [7.577, 5.52, 14.735], [5.589, 9.743, 21.032], [7.242, 0.868, 14.674], [1.556, 0.898, 15.171], [4.494, 6.25, 11.59], [0.768, 8.966, 13.631], [2.424, 2.487, 12.01], [3.475, 6.816, 16.539], [7.831, 6.096, 16.874], [10.234, 5.982, 17.324], [1.286, 7.274, 18.061], [1.076, 9.996, 17.913], [8.959, 7.393, 13.967], [5.191, 8.48, 17.916], [7.301, 3.7, 11.65], [6.638, 4.496, 19.224]]}, "run_times": ["melt and quench of 2 cells with the learned potential PET-MAD, 64 runs (164 atoms): 2,146 to 8,077 s each on 4 vCPUs (AMD EPYC, Intel Xeon).", "r²SCAN relaxation, 128 runs (164 atoms): 296 to 2,464 s each on 16 vCPUs (AMD EPYC, Intel Xeon).", "HSE06 single point, 4 runs (164 atoms): 992 to 1,272 s each on 16 vCPUs (Intel Xeon)."]}